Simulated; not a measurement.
{"material": "amorphous SiO₂/largely crystalline HfO₂ with an oxide layer of Ho, at 3.6×10¹⁴ cations/cm²", "family": "thinner and thicker dipole layers between amorphous silica and largely crystalline hafnia", "design": {"dopant": "Ho", "codopant": null, "share": 50, "cations": 4}, "added_cations_1e14_per_cm2": {"Ho": 3.63}, "method": "Learned potentials made this structure. NEP89 quenched the two films, and PET-MAD relaxed them, and then, with every mass set to 25 u, melted the middle of the stack at 5000 K, held it at 3200 K for 4.5 ps, cooled it to 1400 K in 9 ps and then to 100 K, and relaxed it. r²SCAN in our DFT code at 500 eV (PAW, Γ point, dipole correction) then relaxed it for up to 12 steps, towards 0.12 eV/Å. Atoms tagged 0 stayed where the potentials put them, and those tagged 2 moved as one body. The undoped stacks' and crystalline oxides' values were calculated beforehand in our DFT code, with the same PAW files. A threshold shift is the vacuum step of a blank, which is the same stack with a layer of HfO₂, less this stack's. The learned potential is poor for open 4f shells, so it melted Y in place of Ho, and only the DFT relaxation tells the two apart. There Ho is trivalent, with its 4f electrons held in the core, so their levels are left out of the gap. The blank's layer has as many cations as this one. What HSE06 adds to the blank is taken from a blank with eight. No cell was tested for whether bonds still join the silica to the hafnia.", "check_against_measurements": "At this dose the method failed its check. With La, Al and Y, mean shifts from the blank were 0.165 V off, where predicting no shift gives 0.166, though the three came out in the measured order. From the stack with no layer, which wasn't the check's zero, they were 0.05 V off. The measured values were interpolated or scaled from other doses, and the other elements and quantities are unchecked at this one. No measured shift was compared for Ho.", "limits": "There is no silicon channel, gate metal or fixed charge, and the layer was put at the interface by hand. The potentials have no explicit long-range electrostatics. PET-MAD's energies favour large dipoles more than r²SCAN's do, so it probably exaggerates differences between layers. The slab's free faces can set its gap. The melt's height is fixed by an assumed volume for each oxide, which the added thickness mostly repeats.", "note": "This is one small glass. Its step scatters from glass to glass by 0.6 to 1.2 V, depending on the layer, so only the mean of many is a prediction. A state's shares are as our DFT code divides it among the atoms, and another division would give other shares.", "caution": "Some of these results are doubtful; see the notes after them.", "zero_of_the_shifts": "The blank only adds HfO₂ to HfO₂, which should shift nothing, yet its vacuum step lies 0.21 ± 0.05 V from that of the stack with no layer, for an unknown cause. So the zero of these shifts is unsure by about that much, and those from the blank were mostly more negative than the measured ones. This layer's mean shift is negative from the blank and positive from the stack with no layer, so the calculation doesn't show which way it moves a threshold.", "threshold_shift_of_all_cells_V": {"mean": -0.063, "standard_error": 0.062, "cells": 128, "mean_from_the_stack_with_no_layer": 0.15}, "r2SCAN": {"vacuum_step_hafnia_less_silica_eV": -1.793, "slab_gap_eV": 3.587, "highest_filled_state_shares": {"O": 0.95, "Si": 0.04, "Hf": 0.0, "Ho": 0.01}, "lowest_empty_state_shares": {"O": 0.39, "Si": 0.0, "Hf": 0.61, "Ho": 0.0}, "threshold_shift_V": 0.544, "largest_force_left_eV_per_angstrom": 0.093, "dopants": {"Ho": {"effective_coordination_number": 5.17, "oxygen_bond_angstrom": 2.219, "share_of_its_oxygens_on_Si": 0.67, "share_of_its_oxygens_on_Hf": 0.57}}, "Si_O_Si_bridges": 38, "oxygens_on_one_Si": 20, "O_O_bonds": 0}, "structure_from_the_learned_potentials": {"cell_angstrom": [10.5, 10.5, 28.0], "elements": "O O O O O O O O O O Si O O Si O Si O Si Si Si O O Si O Si Si O O O O O O O O O Si Si Si Si O O O O Si Si Si Si O O O O O O Si O Si Si Si O Si Si O O O Si O O O O O O O Hf O O Hf O O O Hf Hf O Hf O Hf Hf Hf Hf O Hf O O Hf O O O Hf Hf Hf O O O O O O O O O O O O Hf Hf O Hf Hf O O O Hf O O Hf O O O O O Hf O O O O O O Hf O O Hf O O O O Hf O O O Ho Ho Ho O O Ho O", "tags": "0000001010011001100101110011100000010111111100110101001010111010101111111112112222111122112121221122222111122212112212111111212121221221221122221111111111", "positions_angstrom": [[5.554, 1.892, 6.307], [6.562, 4.452, 5.799], [10.26, 9.547, 7.745], [0.335, 1.472, 8.863], [4.855, 10.169, 7.672], [3.696, 0.195, 5.331], [7.557, 3.64, 9.994], [0.95, 10.071, 5.418], [8.288, 6.973, 19.023], [6.982, 8.707, 7.773], [5.445, 3.518, 6.602], [5.184, 5.382, 13.956], [4.23, 0.597, 11.793], [2.313, 3.588, 6.235], [0.058, 5.784, 8.01], [4.683, 6.378, 9.759], [4.022, 5.846, 16.213], [0.138, 5.9, 6.396], [1.889, 1.726, 8.467], [6.074, 0.186, 15.384], [4.656, 7.613, 8.577], [3.61, 5.399, 9.195], [1.45, 8.549, 16.634], [4.951, 2.872, 10.787], [2.177, 0.62, 5.791], [10.296, 10.442, 9.073], [6.504, 4.141, 12.324], [2.604, 4.754, 14.008], [7.142, 1.559, 11.429], [8.821, 9.131, 5.714], [3.919, 3.954, 6.144], [5.776, 3.847, 8.191], [0.394, 7.495, 6.046], [2.238, 0.575, 7.4], [6.264, 9.827, 5.531], [4.578, 9.545, 11.463], [7.304, 8.705, 6.159], [3.647, 1.976, 11.191], [1.87, 3.89, 12.793], [1.302, 7.273, 10.308], [8.882, 0.245, 9.836], [6.242, 5.85, 9.913], [3.101, 8.893, 11.316], [3.925, 4.886, 14.915], [7.601, 5.665, 6.242], [6.919, 4.729, 8.996], [8.465, 0.578, 11.378], [5.433, 8.998, 12.73], [7.612, 5.646, 7.864], [4.642, 6.381, 11.501], [9.173, 5.46, 5.795], [9.477, 1.269, 12.415], [2.057, 3.175, 7.783], [10.387, 9.056, 6.202], [0.833, 9.835, 10.179], [5.102, 0.3, 6.188], [5.801, 5.728, 12.454], [5.566, 8.991, 8.537], [0.393, 3.47, 13.284], [1.485, 8.621, 11.06], [6.538, 2.996, 11.093], [7.103, 7.134, 5.705], [7.065, 6.682, 12.781], [1.957, 2.213, 5.369], [0.286, 8.942, 14.026], [1.336, 4.87, 5.885], [5.533, 9.448, 10.119], [0.701, 8.601, 12.516], [2.842, 2.505, 12.551], [1.776, 4.553, 11.393], [2.775, 1.764, 9.842], [8.104, 9.617, 11.969], [4.671, 3.064, 17.484], [4.595, 10.029, 15.443], [6.72, 7.041, 16.886], [1.305, 7.167, 21.136], [10.039, 1.342, 17.146], [1.404, 9.584, 19.048], [8.305, 5.801, 22.612], [10.056, 4.502, 22.241], [4.808, 1.918, 21.139], [4.808, 5.798, 22.609], [9.867, 5.713, 18.498], [9.471, 6.441, 16.694], [1.308, 2.631, 17.256], [7.288, 8.566, 13.306], [6.554, 9.751, 22.238], [6.558, 4.505, 22.239], [1.279, 8.134, 15.059], [6.536, 0.199, 18.622], [6.554, 8.278, 20.847], [2.704, 4.034, 17.681], [1.304, 1.916, 21.141], [8.204, 4.429, 18.714], [1.304, 8.607, 22.662], [8.303, 0.549, 22.616], [8.494, 8.109, 16.615], [10.167, 10.452, 18.592], [10.053, 9.752, 22.239], [3.056, 3.028, 20.855], [10.056, 3.028, 20.853], [8.302, 8.608, 22.658], [4.809, 3.358, 22.666], [2.582, 7.586, 17.279], [2.21, 9.988, 16.638], [0.644, 0.036, 14.282], [1.233, 6.37, 19.009], [4.802, 0.549, 22.611], [10.056, 8.278, 20.849], [3.055, 8.279, 20.849], [4.422, 3.356, 15.349], [8.305, 7.166, 21.134], [3.118, 5.867, 18.443], [6.611, 3.77, 16.859], [4.804, 7.166, 21.135], [3.056, 4.502, 22.241], [1.363, 1.608, 19.005], [1.306, 5.797, 22.61], [6.979, 9.28, 15.321], [6.597, 5.687, 18.476], [4.904, 4.543, 18.756], [4.819, 7.001, 18.876], [10.152, 1.928, 14.169], [4.922, 1.676, 19.0], [8.306, 3.359, 22.666], [8.146, 1.62, 18.967], [10.053, 5.749, 20.654], [4.83, 9.642, 18.28], [8.306, 1.916, 21.141], [10.417, 8.842, 17.177], [1.305, 3.356, 22.669], [3.048, 0.5, 20.655], [9.23, 8.526, 14.468], [3.055, 5.751, 20.655], [10.051, 0.5, 20.656], [3.015, 0.152, 18.556], [4.805, 8.606, 22.662], [6.552, 0.5, 20.655], [8.507, 2.879, 17.395], [8.18, 9.585, 18.108], [1.302, 0.548, 22.613], [6.557, 5.75, 20.652], [6.558, 3.029, 20.852], [3.054, 9.754, 22.24], [8.626, 2.737, 15.254], [6.431, 1.047, 16.759], [10.307, 3.926, 17.535], [6.591, 3.302, 14.593], [1.52, 5.392, 9.482], [2.818, 0.762, 14.913], [6.258, 1.231, 14.198], [1.364, 2.295, 15.311], [4.75, 8.04, 16.699], [3.234, 1.603, 17.055]]}, "structure_after_r2SCAN": {"cell_angstrom": [10.5, 10.5, 28.0], "elements": "O O O O O O O O O O Si O O Si O Si O Si Si Si O O Si O Si Si O O O O O O O O O Si Si Si Si O O O O Si Si Si Si O O O O O O Si O Si Si Si O Si Si O O O Si O O O O O O O Hf O O Hf O O O Hf Hf O Hf O Hf Hf Hf Hf O Hf O O Hf O O O Hf Hf Hf O O O O O O O O O O O O Hf Hf O Hf Hf O O O Hf O O Hf O O O O O Hf O O O O O O Hf O O Hf O O O O Hf O O O Ho Ho Ho O O Ho O", "tags": "0000001010011001100101110011100000010111111100110101001010111010101111111112112222111122112121221122222111122212112212111111212121221221221122221111111111", "positions_angstrom": [[5.554, 1.892, 6.307], [6.562, 4.452, 5.799], [10.26, 9.547, 7.745], [0.335, 1.472, 8.863], [4.855, 10.169, 7.672], [3.696, 0.195, 5.331], [7.562, 3.604, 9.939], [0.95, 10.071, 5.418], [8.263, 7.026, 18.555], [6.982, 8.707, 7.773], [5.445, 3.518, 6.602], [5.116, 5.426, 13.685], [4.21, 0.598, 11.837], [2.313, 3.588, 6.235], [0.058, 5.784, 8.01], [4.626, 6.357, 9.666], [3.926, 5.913, 15.906], [0.138, 5.9, 6.396], [1.889, 1.726, 8.467], [5.971, 0.231, 15.062], [4.656, 7.613, 8.577], [3.66, 5.329, 9.009], [1.407, 8.602, 16.36], [4.862, 2.872, 10.73], [2.177, 0.62, 5.791], [10.296, 10.442, 9.073], [6.454, 4.114, 12.162], [2.491, 4.781, 13.789], [6.985, 1.462, 11.201], [8.821, 9.131, 5.714], [3.919, 3.954, 6.144], [5.776, 3.847, 8.191], [0.394, 7.495, 6.046], [2.238, 0.575, 7.4], [6.264, 9.827, 5.531], [4.546, 9.544, 11.456], [7.304, 8.705, 6.159], [3.604, 1.942, 11.168], [1.77, 3.834, 12.64], [1.559, 7.257, 10.109], [8.832, 0.234, 9.709], [6.202, 5.801, 9.958], [3.043, 8.959, 11.374], [3.858, 4.934, 14.62], [7.601, 5.665, 6.242], [6.919, 4.729, 8.996], [8.329, 0.532, 11.218], [5.397, 8.94, 12.688], [7.612, 5.646, 7.864], [4.512, 6.421, 11.358], [9.173, 5.46, 5.795], [9.297, 1.262, 12.26], [2.057, 3.175, 7.783], [10.387, 9.056, 6.202], [0.807, 9.801, 10.158], [5.102, 0.3, 6.188], [5.77, 5.728, 12.18], [5.566, 8.991, 8.537], [0.258, 3.462, 13.045], [1.503, 8.561, 10.956], [6.466, 2.943, 10.962], [7.103, 7.134, 5.705], [7.049, 6.647, 12.529], [1.957, 2.213, 5.369], [0.215, 8.876, 13.785], [1.336, 4.87, 5.885], [5.483, 9.468, 10.106], [0.584, 8.386, 12.307], [2.743, 2.427, 12.511], [1.814, 4.377, 11.185], [2.77, 1.663, 9.823], [8.002, 9.556, 11.78], [4.614, 3.072, 17.138], [4.493, 10.072, 15.136], [6.65, 6.985, 16.468], [1.263, 7.188, 20.728], [9.984, 1.361, 16.687], [1.368, 9.605, 18.692], [8.263, 5.822, 22.204], [10.013, 4.523, 21.833], [4.766, 1.939, 20.731], [4.766, 5.82, 22.2], [9.858, 5.71, 18.09], [9.449, 6.412, 16.302], [1.3, 2.642, 16.87], [7.279, 8.492, 13.15], [6.511, 9.772, 21.83], [6.516, 4.526, 21.831], [1.232, 8.11, 14.815], [6.493, 0.231, 18.234], [6.512, 8.299, 20.438], [2.658, 4.057, 17.313], [1.262, 1.937, 20.732], [8.191, 4.461, 18.378], [1.262, 8.628, 22.253], [8.261, 0.57, 22.208], [8.422, 8.054, 16.417], [10.145, 10.496, 18.189], [10.011, 9.774, 21.831], [3.014, 3.049, 20.447], [10.013, 3.049, 20.445], [8.26, 8.629, 22.25], [4.767, 3.379, 22.257], [2.625, 7.739, 16.995], [2.047, 10.097, 16.289], [0.582, -0.019, 13.933], [1.204, 6.407, 18.591], [4.76, 0.57, 22.203], [10.013, 8.299, 20.441], [3.013, 8.3, 20.441], [4.374, 3.418, 15.05], [8.263, 7.187, 20.726], [3.094, 5.909, 18.036], [6.557, 3.854, 16.568], [4.762, 7.188, 20.726], [3.014, 4.523, 21.833], [1.284, 1.606, 18.6], [1.264, 5.818, 22.201], [6.887, 9.332, 15.113], [6.537, 5.642, 18.066], [4.831, 4.558, 18.412], [4.815, 7.018, 18.48], [10.06, 1.898, 13.962], [4.86, 1.687, 18.635], [8.264, 3.38, 22.258], [8.116, 1.654, 18.58], [10.01, 5.77, 20.245], [4.81, 9.657, 17.896], [8.263, 1.937, 20.733], [10.359, 8.812, 16.901], [1.262, 3.377, 22.26], [3.006, 0.521, 20.246], [9.162, 8.512, 14.26], [3.013, 5.772, 20.247], [10.009, 0.521, 20.248], [2.984, 0.148, 18.153], [4.763, 8.628, 22.254], [6.51, 0.522, 20.247], [8.479, 2.928, 17.045], [8.14, 9.639, 17.797], [1.26, 0.569, 22.205], [6.515, 5.772, 20.243], [6.516, 3.05, 20.444], [3.012, 9.775, 21.831], [8.531, 2.8, 14.949], [6.308, 1.148, 16.417], [10.29, 3.927, 17.176], [6.518, 3.339, 14.327], [1.592, 5.342, 9.358], [2.744, 0.746, 14.482], [6.184, 1.286, 13.89], [1.343, 2.277, 14.942], [4.747, 8.078, 16.324], [3.2, 1.623, 16.676]]}, "notes_on_the_results": {"known_limit": "Where our DFT code holds a lanthanide's 4f shell in the core, it uses pslibrary's PAW files with an added f projector. That projector was set by agreement with VASP, so a repeat in VASP isn't wholly independent. "}, "run_times": ["melt and quench of 2 cells with the learned potential PET-MAD, 64 runs (154 atoms): 1,901 to 5,498 s each on 4 vCPUs (AMD EPYC, Intel Xeon).", "r²SCAN relaxation in our DFT code, 128 runs (154 atoms): 103 to 530 s each on 16 vCPUs (AMD EPYC, Intel Xeon).", "HSE06 single point in our DFT code, 4 runs (154 atoms): 610 to 1,066 s each on 16 vCPUs (AMD EPYC, Intel Xeon)."]}